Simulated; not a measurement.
{"material": "amorphous Zr₅₀Ti₃₉Nb₁₁ oxide", "nominal_atomic_percent": {"Nb": 3.6, "O": 67.27, "Ti": 12.77, "Zr": 16.37}, "how_its_cells_were_made": "The learned potential PET-MAD-S 1.6 cooled 6 melts of about 101 atoms (starting temperature 3400 to 3800 K) at 75 to 84 K/ps, with its pressure corrected to DFT's, to 45% of their starting temperature, and then to 300 K in a few ps. VASP, in r²SCAN+rVV10 without spin, then relaxed each glass's atoms and volume at 0 K. Springs kept the hot anions from pairing. So fast a quench leaves more disorder than a real glass has, and the composition may really crystallise or unmix.", "cell": "Number 5 of 6. One cell's values scatter about the glass's.", "atoms_in_the_cell": {"Nb": 4, "O": 68, "Ti": 13, "Zr": 16}, "structure": {"method": "A learned potential's quench, last relaxed in r²SCAN+rVV10 by our DFT code.", "cubic_cell_side_angstrom": 10.701, "positions_angstrom": {"Nb": [[1.14, 7.9, 4.95], [10.22, 0.23, 3.66], [1.04, 10.12, 7.15], [4.78, 8.13, 1.99]], "O": [[5.66, 5.49, 4.27], [8.36, 6.47, 4.03], [10.24, 4.65, 2.3], [9.08, 6.3, 6.88], [9.75, 0.92, 2.01], [3.27, 2.72, 5.26], [7.17, 9.88, 2.01], [3.34, 4.46, 2.41], [8.08, 8.49, 10.49], [8.07, 2.15, 7.25], [5.71, 3.14, 2.27], [3.56, 5.2, 5.42], [9.77, 4.0, 5.93], [5.0, 4.33, 10.59], [10.51, 8.14, 9.11], [10.25, 0.8, 10.2], [2.94, 7.75, 4.91], [0.89, 6.94, 0.52], [6.28, 0.75, 4.13], [6.82, 6.37, 9.36], [7.57, 4.92, 0.92], [4.47, 9.98, 1.55], [1.33, 0.13, 2.67], [3.77, 8.63, 9.23], [1.23, 4.38, 4.0], [6.17, 0.6, 6.63], [1.61, 4.27, 0.55], [6.79, 6.86, 5.93], [5.46, 8.45, 3.89], [10.03, 5.45, 8.8], [5.75, 10.16, 9.52], [3.93, 10.37, 4.8], [4.06, 0.88, 8.45], [4.78, 6.34, 7.69], [1.07, 9.9, 4.98], [3.77, 1.79, 2.84], [7.23, 4.66, 7.1], [0.63, 1.8, 4.41], [0.93, 6.2, 6.02], [6.33, 3.24, 5.15], [1.77, 10.3, 8.84], [7.35, 1.63, 1.07], [1.7, 6.15, 8.71], [8.9, 1.47, 4.54], [10.19, 8.39, 6.34], [2.31, 1.33, 0.4], [1.6, 3.73, 7.22], [8.88, 7.04, 1.56], [5.07, 3.08, 7.64], [7.92, 0.59, 9.34], [10.21, 9.42, 0.94], [0.76, 7.09, 3.37], [7.6, 8.7, 7.88], [10.1, 3.1, 8.69], [1.68, 8.27, 7.3], [2.06, 9.46, 0.39], [5.47, 7.81, 0.18], [7.51, 9.25, 5.19], [5.09, 8.76, 6.7], [2.85, 3.22, 9.33], [10.09, 0.27, 7.34], [9.54, 9.22, 3.62], [4.92, 1.65, 0.18], [8.16, 4.06, 3.7], [6.46, 7.04, 2.18], [3.3, 7.11, 2.0], [6.98, 3.17, 9.47], [2.14, 0.83, 6.53]], "Ti": [[9.0, 4.36, 7.54], [9.99, 7.84, 0.23], [0.01, 6.88, 7.64], [8.61, 5.37, 2.44], [5.57, 9.98, 5.36], [0.95, 0.17, 0.83], [7.17, 6.96, 0.38], [1.88, 4.65, 5.67], [9.42, 1.38, 8.59], [8.25, 8.02, 6.45], [7.27, 1.74, 5.53], [7.23, 5.16, 5.14], [6.58, 3.37, 0.58]], "Zr": [[3.2, 2.38, 7.45], [8.45, 10.61, 0.49], [3.72, 10.57, 10.17], [4.72, 6.94, 5.69], [3.46, 3.11, 0.73], [5.73, 0.91, 2.18], [10.09, 3.36, 4.09], [5.75, 8.25, 8.7], [1.93, 8.06, 9.49], [2.54, 0.94, 4.3], [7.67, 8.36, 3.37], [1.09, 4.31, 9.27], [6.15, 1.36, 8.57], [5.7, 4.76, 8.61], [4.54, 3.69, 3.93], [1.63, 5.63, 2.12]]}}, "density": {"method": "The volume that VASP's r²SCAN+rVV10 gave after the learned potential's quench.", "known_error": "It was 4% from the measured density (root mean square) in 45 oxide glasses and dense films.", "g_per_cm3": 4.8}, "thermal_conductivity": {"method": "Calculated by the harmonic theory of Allen and Feldman, in r²SCAN+rVV10 without spin, by our plane-wave PAW DFT code. That relaxed the cell's atoms again at its volume, to 0.003 eV/Å, and found its force constants by perturbation theory, at 500 eV and Γ. They were interpolated to 4×4×4 wavevectors, with the long-ranged forces of the Born charges. A mode's diffusivity sums its couplings to the others by the heat flux, and we gave that sum's delta function a Gaussian's standard deviation of 1.2 meV, which is four spacings of the lower half of the modes. The modes have Bose–Einstein statistics, and the structure is frozen at every temperature. Anharmonicity, the long free paths of sound waves, any electrons' heat and a film's interfaces are left out.", "known_error": "It usually reads low, and it failed its check on films. For about 55 bulk oxide glasses at room temperature, it gave a median 0.8 of the measured value, and 0.65 to 1.1 for eight in ten. About a quarter of those were measured as diffusivities, which we multiplied by our own heat capacities. For 19 oxide and nitride films the median was 0.8 too, but that range was 0.5 to 1.6, and it predicted the changes between one laboratory's films no better than assuming none. In–Zn and In–Ga–Zn oxides read 0.45 to 0.75, and no oxide of Hf or Zr could be checked. Other temperatures are nearly unchecked, and the cold values can be much lower still, as Si₃N₄'s was at 100 K.", "at_300_k_w_per_m_k": 1.07, "along_x_y_and_z_at_300_k_w_per_m_k": [1.09, 1.07, 1.06], "by_temperature_w_per_m_k": {"100 K": 0.486, "150 K": 0.709, "200 K": 0.873, "250 K": 0.99, "300 K": 1.07, "400 K": 1.18, "500 K": 1.24, "600 K": 1.27}}, "dielectric_response": {"method": "Perturbation theory in r²SCAN+rVV10 by our DFT code, on a shifted 2×2×2 mesh, with the ions' part from the harmonic modes at Γ. One soft mode can dominate that part in a cell.", "known_error": "These weren't themselves checked against measurements. In 356 oxide cells both constants were a median 2% above those of a method in VASP, whose static constant erred by about 25% against measured oxides. That one was 1.6 to 1.8 times too high for five of nine films with much La or Zr, and only 0.4 to 0.6 of the four highest measured constants, those of Nb₂O₅, SrTa₂O₆, LaLuO₃ and a bismuth borate.", "electronic_dielectric_constant": 5.01, "static_dielectric_constant": 23.8, "mean_born_charges_e": {"Nb": 5.63, "O": -2.56, "Ti": 4.92, "Zr": 5.47}}, "run_times": ["r²SCAN+rVV10 relaxation, perturbation theory with a field and Allen–Feldman sums in our DFT code (101 atoms): 564 s on 16 vCPUs (AMD EPYC)."]}